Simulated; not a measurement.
{"formula": "BaSbF7", "space_group": "P-1", "property": "large polarons", "method": {"name": "r²SCAN, by Fröhlich's model and Feynman's solution of it, from the band masses, the Born charges and the vibrations at Γ", "program": "dft", "known_error": "In our tests on six simple semiconductors and halides, the electrons' coupling lay within 20% of the value that follows from measurements in five (listed by Devreese, arXiv:cond-mat/0004497) and was half of it in CuCl (whose measured phonon we took from memory), and holes, edges of d or f bands and compounds of Pb, Bi or Po weren't tested."}, "notes": ["Spin–orbit coupling is left out. Where an edge is made of the levels of Sb, other than s levels, it can change that carrier's mass severalfold, and the other values change with the mass.", "Masses are in electron masses, at the polar phonons' energy from each band edge, and α is the Fröhlich coupling. The model leaves out short-range forces, which can trap a carrier whatever its α.", "Here k is in the reciprocal vectors of the cell that is given.", "The remaining notes are on the crystal's structure and ground state.", "The gap of a halide in r²SCAN is typically 25 to 35% too narrow, by our tests."], "caution": "Some of these results are doubtful; see the notes after them.", "structure": {"cell": {"a": 4.814, "b": 7.635, "c": 7.823, "alpha": 107.24, "beta": 102.82, "gamma": 90.29}, "sites": [["Ba", "2i", 0.1641, 0.3441, 0.2804], ["Sb", "2i", 0.3541, 0.1822, 0.7834], ["F", "2i", 0.0667, 0.0553, 0.8434], ["F", "2i", 0.1143, 0.1814, 0.5569], ["F", "2i", 0.2111, 0.4054, 0.9062], ["F", "2i", 0.2892, 0.5657, 0.6055], ["F", "2i", 0.3516, 0.6897, 0.2654], ["F", "2i", 0.4107, 0.8027, 0.9815], ["F", "2i", 0.4892, 0.9537, 0.6758]], "relaxed_in": "r²SCAN", "starting_structure": "a guess, made by putting other elements into another crystal's structure, and relaxing or resizing it with learned potentials"}, "values": {"electron_frohlich_coupling": 6.7, "electron_polaron_binding_meV": null, "electron_polaron_mass_m_e": null, "hole_frohlich_coupling": null, "hole_polaron_binding_meV": null, "hole_polaron_mass_m_e": null, "mean_longitudinal_polar_phonon_meV": 30}, "ground_state": {"method": "r²SCAN", "program": "dft", "energy_above_hull_meV_per_atom": 0, "magnetic_order": "none"}, "notes_on_the_results": {"notes": ["ε∞ is 2.24 and ε₀ is 7.70, and 1/ε∞ − 1/ε₀, as a mean over directions, is 0.316. The longitudinal polar modes that screen most lie between 10 and 84 meV. One mean stands for them only roughly.", "Electrons, at Γ: the conductivity mass is 0.87, and α uses ⟨√m⟩² = 0.88. Summed over the polar modes, α is 6.70, and with a mean phonon of 30 meV the length √(ħ/2mω) is 12.0 Å. The polaron is bound by 233 meV, and its mass is 10. The polaron's binding and mass count as no value, since so strongly coupled a carrier may well trap itself and hop, which a large polaron's model doesn't describe.", "Holes, at the zone-boundary point k = (0, 0.5, 0): the conductivity mass is 3.1, and α uses ⟨√m⟩² = 8.6. Summed over the polar modes, α is 20.84, and with a mean phonon of 30 meV the length √(ħ/2mω) is 3.8 Å. The polaron is bound by 1490 meV, and its mass is 140000. With the band's anisotropy, the coupling is taken to add to the polaron's mass as α = 39.07 would in a round band. By direction and band, the masses run from about 1.1 to 290 or more, so one mass stands for them only roughly. The polaron's binding and mass are unsure, since so strongly coupled a carrier may well trap itself and hop, which a large polaron's model doesn't describe. None of these numbers for the holes counts as a value, since in r²SCAN another valley at Γ, or a flat stretch of the band, lies within 0.05 eV of their edge, and the model leaves that out."]}, "run_times": {"this_property": ["r²SCAN DFPT Γ-point phonons, permittivity and Born charges with their ground state (18 atoms, 45 k-points, further k-points of its own for the field's response): 45 s on 16 vCPUs (AMD EPYC).", "r²SCAN single point with band energies, 2 runs (18 atoms, 45 k-points, bands at 189 k-points): 16 to 25 s each on 16 vCPUs (Intel Xeon).", "r²SCAN single point with band energies, 2 runs (18 atoms, 45 k-points, bands at 7 k-points): 33 to 38 s each on 4 vCPUs (Intel Xeon).", "Together these used 28 vCPU-minutes."]}}